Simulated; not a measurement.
{"formula": "Sc2TeSe2", "space_group": "Immm", "property": "pair of antisites", "of": {"defect": "Sc and Te on each other's sites", "ends_as": "another defect, in which an exchanged atom lies far from the site that it was given", "charge": 0}, "method": {"name": "r²SCAN+rVV10 supercell, relaxed in a fixed cell", "program": "dft", "known_error": "It wasn't checked against measurement; in our tests larger cells changed it by up to 0.52 eV, and may change it by more where the two atoms aren't neighbours or leave their sites."}, "notes": ["Two nearby atoms of unlike elements, from among Sc and Te, were exchanged in a supercell of 60 atoms that repeats every 10.7 Å, and all atoms were relaxed in the fixed cell.", "Only the neutral defect was calculated, though in a crystal with a gap a charged one may cost less.", "The values leave out spin–orbit coupling.", "The remaining notes are on the crystal's structure and ground state.", "Without spin–orbit coupling, a narrow gap in r²SCAN+rVV10 of a compound of Sb, Te, Hg or Tl can be too wide as well as too narrow.", "With spin–orbit coupling a gap in r²SCAN+rVV10 is usually too narrow, so it needn't be nearer the real one than the gap without."], "structure": {"cell": {"a": 3.96, "b": 5.354, "c": 12.522}, "sites": [["Sc", "4i", 0, 0, 0.1687], ["Te", "2b", 0, 0.5, 0.5], ["Se", "4j", 0.5, 0, 0.3142]], "relaxed_in": "r²SCAN+rVV10", "starting_structure": "a calculated one, made by putting other elements into a structure from the Materials Project or the Crystallography Open Database and relaxing it with the learned potential PET-OMat"}, "values": {"energy_to_exchange_two_nearby_atoms_eV": 2.12}, "ground_state": {"method": "r²SCAN+rVV10", "program": "dft", "energy_above_hull_meV_per_atom": 33, "magnetic_order": "none"}, "notes_on_the_results": {"notes": ["The cheapest pair that stays exchanged is Sc–Te (4.94 Å), whose exchange takes 2.12 eV.", "The exchanged Te ends 2.6 Å and the exchanged Sc ends 2.7 Å from the site that it was given, so the energy is that of what the swap turns into, and not of a plain pair of antisites. The distances that shorten by 0.4 Å or more, to under 3.6 Å, are 2 Sc–Te from 3.90 to 2.81 Å, 1 Sc–Se from 3.93 to 2.66 Å, 2 Sc–Te from 5.35 to 2.86 Å, 2 Sc–Se from 4.06 to 2.78 Å, 2 Sc–Se from 6.36 to 2.85 Å and 2 Sc–Se from 4.06 to 2.89 Å. In all, 1 Te, 1 Sc and 1 Se move by 2.6 to 3.9 Å.", "The crystal's gap in r²SCAN+rVV10 is 0.90 eV, and the swap leaves no level deep in it, and no free electrons or holes.", "A learned potential (PET-OMat) gave DFT its first guess, and found no other low minimum by pushing the atoms around this pair, leaving aside any in which it goes back. Sc–Te (2.90 Å) doesn't count, since on relaxing one of the two atoms goes back to its own site. But the exchange of Sc–Te (2.90 Å) then leaves another defect, with an atom of Sc 3.9 Å from the nearest Sc site. That takes only about 1.3 eV, on the relaxation's k-points and with no further check, so the crystal may disorder more easily than its swap suggests."]}, "run_times": {"this_property": ["The learned potential PET-OMat, relaxations of a supercell with an antisite pair, 2 runs (60 atoms, 1 defect position): 30 to 90 s each on 16 vCPUs (AMD EPYC).", "r²SCAN+rVV10 relaxation in a fixed cell, 3 runs (60 atoms, 8 k-points): from 31 s (5 steps) to 4.5 min (33 steps) on 16 vCPUs (Intel Xeon), summing to 8.7 min.", "r²SCAN+rVV10 single point, 5 runs (60 atoms): from 47 s (8 k-points, spin-polarised) to 88 s (36 k-points) on 16 vCPUs (Intel Xeon), summing to 5.0 min.", "r²SCAN+rVV10 single point (5 atoms, 432 k-points): 10 s on 16 vCPUs (Intel Xeon).", "Together these used 4.2 vCPU-hours.", "Its runs, timed or not, include those on the perfect crystal."]}}